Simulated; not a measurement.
{"formula": "AgMgVO4", "space_group": "I-4", "property": "effective masses", "method": {"name": "r²SCAN without spin–orbit coupling or phonons, as the bare bands' conductivity masses, averaged over each edge's carriers at 300 K", "program": "The DFT code and BoltzTraP2 26.3.1", "known_error": "We have no test on bands as narrow as its holes', whose masses depend strongly on the functional, and whose real carriers often hop as small polarons, while in our tests the electrons' masses of 12 semiconductors were 8% off HSE06's."}, "notes": ["A carrier's mass is the harmonic mean over directions.", "The distance to the next band is the least at one k-point, among the states within 0.1 eV of the edge.", "Coordinates of k are in the reciprocal axes of the conventional cell.", "The remaining notes are on the crystal's structure and ground state.", "r²SCAN puts Cu's and Ag's filled d levels too high, so such a compound's gap is typically 0.8 to 1.5 eV too narrow, and can close."], "caution": "The crystal's structure or ground state is in some doubt; see the notes after the results.", "structure": {"cell": {"a": 5.138, "c": 8.189}, "sites": [["Ag", "2a", 0, 0, 0], ["Mg", "2b", 0, 0, 0.5], ["V", "2c", 0, 0.5, 0.25], ["O", "8g", 0.157, 0.2772, 0.3706]], "relaxed_in": "r²SCAN", "starting_structure": "a calculated one from the Alexandria database"}, "values": {"electron_mass_mₑ": 2.8, "electron_masses_by_direction_mₑ": {"in the ab plane": 3.3, "along c": 2.1}, "electron_density_of_states_mass_mₑ": 2.6, "effective_density_of_conduction_states_at_300_K_per_cm3": 1.1e+20, "conduction_bottom_at": "zone-boundary point k = (0, 0, 1)", "distance_to_the_next_conduction_band_eV": 0.34, "hole_mass_mₑ": 8.2, "hole_masses_by_direction_mₑ": {"in the ab plane": 10, "along c": 6.0}, "hole_density_of_states_mass_mₑ": 21, "effective_density_of_valence_states_at_300_K_per_cm3": 2.5e+21, "valence_top_at": "near k = (0.27, 0.18, 1)", "distance_to_the_next_valence_band_eV": 0.27}, "ground_state": {"method": "r²SCAN", "program": "dft", "energy_above_hull_meV_per_atom": 62, "magnetic_order": "none"}, "notes_on_the_results": {"notes": ["The remaining notes are on the crystal's structure and ground state.", "Another structure of this formula, one from the Materials Project in space group Pnma, lies 51 meV per atom below the crystal."]}, "run_times": {"this_property": ["r²SCAN single point with band energies, 4 runs (7 atoms, 5×5×5 k-mesh): from 6 s (bands at 1 k-point) to 18 s (bands at 283 k-points) on 4 vCPUs (AMD EPYC), summing to 46 s.", "r²SCAN single point with band energies, 2 runs (7 atoms, 5×5×5 k-mesh, bands at 320 k-points): 7 to 11 s each on 16 vCPUs (AMD EPYC).", "BoltzTraP2, band interpolation and Boltzmann transport (7 atoms, 5 bands, 440 irreducible k-points): 11 s on 4 vCPUs (AMD EPYC).", "Together these used 8.6 vCPU-minutes."]}}